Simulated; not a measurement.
{"formula": "Ta2VO6", "space_group": "P4_2/mnm", "property": "effective masses", "method": {"name": "r²SCAN+U without spin–orbit coupling or phonons, as the bare bands' conductivity masses, averaged over each edge's carriers at 300 K", "program": "The DFT code and BoltzTraP2 26.3.1"}, "notes": ["A carrier's mass is the harmonic mean over directions.", "The distance to the next band is the least at one k-point, among the states within 0.1 eV of the edge.", "The masses are averaged over magnetic domains.", "The moments are held in their order, which a real crystal may have lost at 300 K. Another order, even of nearly the same energy, can halve or double a heavy mass.", "These masses can depend strongly on the U, and with the same U two codes differed by a quarter in one of our tests. Real carriers in such a crystal may hop as small polarons, which are left out.", "The remaining notes are on the crystal's structure and ground state.", "In our tests on oxides, the gap in r²SCAN with a U missed measured ones by 0.5 eV on average, and was about as often too wide as too narrow.", "r²SCAN+U can choose the wrong magnetic order, or give one to a crystal that really has none."], "caution": "Some of these results are doubtful; see the notes after them.", "structure": {"cell": {"a": 4.778, "c": 9.149}, "sites": [["Ta", "4e", 0, 0, 0.3306], ["V", "2a", 0, 0, 0], ["O", "4f", 0.313, 0.313, 0], ["O", "8j", 0.2951, 0.2951, 0.3233]], "relaxed_in": "r²SCAN+U (U = 1 eV on V)", "starting_structure": "a measured one from the Crystallography Open Database"}, "values": {"electron_mass_mₑ": 2.2, "electron_masses_by_direction_mₑ": {"in the ab plane": 5.8, "along c": 0.96}, "electron_density_of_states_mass_mₑ": 3.9, "effective_density_of_conduction_states_at_300_K_per_cm3": 2e+20, "distance_to_the_next_conduction_band_of_its_spin_eV": 0.04, "hole_mass_mₑ": 6.3, "hole_masses_by_direction_mₑ": {"in the ab plane": 7.7, "along c": 4.6}, "hole_density_of_states_mass_mₑ": 7.8, "effective_density_of_valence_states_at_300_K_per_cm3": 5.5e+20, "distance_to_the_next_valence_band_of_its_spin_eV": 0.0}, "ground_state": {"method": "r²SCAN+U", "program": "dft", "energy_above_hull_meV_per_atom": 0, "magnetic_order": "antiferromagnetic"}, "notes_on_the_results": {"notes": ["The gap of these bands, 0.85 eV, is well under HSE06's, 1.57, but HSE06 can overstate the gaps of such compounds, so either may be the nearer.", "The magnetic cell is twice as large as the crystal's primitive cell. That folds the bands, so the next band can be the same one, brought from another wavevector.", "The remaining notes are on the crystal's structure and ground state.", "Its volume ends 5% larger than in the measured structure from which it began, which is beyond the usual error.", "The lowest calculated mixture of competing phases rests on the fitted energy of V, with which that metal's compounds are usually off by 0.1 eV for each of its atoms, and seldom by over 0.3. Alloys and other metal-rich compounds of V are left out in r²SCAN+U, and one of them might lower the mixture."], "on_the_method": {"known_error": "We have no test on magnets or on bands as narrow as its holes', whose masses depend strongly on the functional and the U, and whose real carriers often hop as small polarons."}}, "run_times": {"this_property": ["r²SCAN+U single point with band energies, 6 runs (36 atoms, 96 k-points, spin-polarised): from 61 s (bands at 1 k-point) to 13 min (bands at 196 k-points) on 16 vCPUs, summing to 43 min.", "BoltzTraP2, band interpolation and Boltzmann transport (36 atoms, 20 bands, 454 irreducible k-points): 7 s on 4 vCPUs (AMD EPYC).", "Together these used 12 vCPU-hours."]}}